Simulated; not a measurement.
{"formula": "V2CrMn5B2", "space_group": "P4/mbm", "property": "relaxed structure and formation energy", "method": {"name": "r²SCAN", "program": "dft", "known_error": "On magnetic metals in our tests, it missed measured formation enthalpies by 0.08 eV per atom and volumes by 2% on average. Its competing phases and elements may have used any of our builds. Put on one zero, their energies agreed within 0.13 meV per atom in nine of ten, but about one magnetic run in fifty ended in another state."}, "notes": ["A learned potential took the relaxation's first steps, and DFT finished it. No distortion of lower symmetry was looked for, except any that an order of spins or orbitals brings, so the crystal may be unstable against one.", "The hull is built from a list of measured and predicted phases of these elements, in the same method. Most of those were relaxed by a learned potential and then loosely by DFT, which in a few left the potential's cell as it was.", "In our tests the cohesive energies of 22 transition metals missed by 0.4 eV per atom on average, and a compound carries its elements' errors in proportion.", "The states at the Fermi level are averaged over about 0.1 eV.", "A label such as Mn1 counts that element's sites, in the structure's order.", "Our list of phases has no other structure of this formula, so none was compared.", "r²SCAN puts the magnetic metals Cr, Fe and Co too low in energy beside many of their compounds, so one that has been made can seem unstable, most of all where that element is among its competing phases. In our tests, the formation energies of CoSb, Co₂P, Zr₂Co, HfCo₂, FeGe, FeSi and Cr₃Si lay about 0.1 to 0.2 eV per atom above measured ones, but those of Pt's alloys with Cr or Fe (CrPt₃, FePt, FePt₃ and Fe₃Pt) lay about as far below.", "r²SCAN can give a metal moments that are too large, or that the real one lacks, and can choose the wrong order."], "caution": "Some of these results are doubtful; see the notes after them.", "values": {"formation_energy_eV_per_atom": -0.205, "energy_above_hull_meV_per_atom": 162, "cohesive_energy_eV_per_atom": 4.34, "band_gap_eV": 0.0, "states_at_fermi_level_per_eV_per_atom": 0.51, "unenhanced_sommerfeld_coefficient_mJ_per_K2_per_mol_of_atoms": 1.21, "density_g_per_cm3": 6.79, "volume_Å3_per_atom": 11.01, "magnetic_order": "ferrimagnetic", "kind_of_order_is_decided_in_this_method": false, "net_moment_μB_per_formula_unit": 5.52, "dimensions_of_bonding": 3, "is_polar": false, "nearest_neighbours_Å": {"Mn–B": 2.11, "V–B": 2.43, "Cr–Mn": 2.45}, "neighbours": {"V": "3 B (1 at 2.43 and 2 at 2.56 Å), 10 Mn (2 at 2.61, 4 at 2.68 and 4 at 2.73 Å), 2 V at 3.07 Å and 2 Cr at 3.12 Å", "Cr": "8 Mn at 2.45 Å, 2 Cr at 3.07 Å and 4 V at 3.12 Å", "Mn1": "4 B at 2.11 Å, 6 Mn (4 at 2.48 and 2 at 3.07 Å) and 4 V at 2.61 Å", "Mn2": "2 B at 2.12 Å (93° apart), 2 Cr at 2.45 Å, 6 Mn (4 at 2.48 to 2.70 and 2 at 3.07 Å) and 4 V (2 at 2.68 and 2 at 2.73 Å)", "B": "6 Mn (2 at 2.11 and 4 at 2.12 Å) and 3 V (1 at 2.43 and 2 at 2.56 Å)"}, "lowest_mixture_of_other_formulas": [{"formula": "Mn", "share_of_atoms": 0.5}, {"formula": "VB", "space_group": "Cmcm", "share_of_atoms": 0.4, "formation_energy_eV_per_atom": -0.917, "structure_is_from": "the Materials Project"}, {"formula": "Cr", "share_of_atoms": 0.1}], "energy_above_that_mixture_meV_per_atom": 162}, "structure": {"cell": {"a": 8.469, "c": 3.069}, "sites": [["V", "4g", 0.1766, 0.6766, 0], ["Cr", "2a", 0, 0, 0], ["Mn", "2c", 0, 0.5, 0.5], ["Mn", "8j", 0.0675, 0.2152, 0.5], ["B", "4g", 0.3795, 0.8795, 0]], "relaxed_in": "r²SCAN", "before_relaxation": {"source": "a calculated one from the Alexandria database", "space_group": "P4/mbm", "cell": {"a": 8.49, "c": 2.874}, "sites": [["V", "4g", 0.1744, 0.6744, 0], ["Cr", "2a", 0, 0, 0], ["Mn", "2c", 0, 0.5, 0.5], ["Mn", "8j", 0.0687, 0.2111, 0.5], ["B", "4g", 0.3766, 0.8766, 0]]}}, "notes_on_the_results": {"notes": ["The formation energy is relative to bcc V, antiferromagnetic bcc Cr, antiferromagnetic δ-Mn (lower in r²SCAN than its usual form) and α-rhombohedral B.", "The magnetic order is undecided, since the lowest states are too close to rank with confidence."]}, "run_times": {"relaxation_and_ground_state": ["The learned potential PET-OMat, first guess at the structure, which DFT may not use (20 atoms): 9 s on 4 vCPUs (Intel Xeon).", "r²SCAN single point (20 atoms, 40 k-points, spin-polarised): 2.4 min on 4 vCPUs (Intel Xeon).", "r²SCAN single point (20 atoms, 192 k-points, spin-polarised, light settings): 90 s on 16 vCPUs (Intel Xeon).", "r²SCAN relaxation, 6 runs: from 12 s (20 atoms, 224 k-points, 2 steps) to 63 s (20 atoms, 224 k-points, spin-polarised, 9 steps) on 16 vCPUs, summing to 4.0 min.", "r²SCAN single point (20 atoms, 224 k-points, light settings): 26 s on 4 vCPUs (Intel Xeon).", "r²SCAN single point, 78 runs (spin-polarised): from 15 s to 6.5 min (both of those: 20 atoms, 224 k-points, light settings) on 16 vCPUs, summing to 87 min.", "r²SCAN relaxation, with its SCF unconverged (40 atoms, 96 k-points, spin-polarised, 6 steps): 28 min on 16 vCPUs (Intel Xeon).", "r²SCAN relaxation (40 atoms, 96 k-points, spin-polarised, 8 steps): 39 min on 32 vCPUs (Intel Xeon).", "r²SCAN single point with band energies (20 atoms, 400 k-points, bands at 125 k-points, spin-polarised): 47 s on 16 vCPUs (Intel Xeon).", "Together these used 54 vCPU-hours."]}}